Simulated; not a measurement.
{"formula": "AgMg2AlTe4", "space_group": "I-42m", "property": "point defect", "of": {"defect": "Sr on Ag's site"}, "method": {"name": "HSE06 supercell at one k-point, with the atoms held where r²SCAN+rVV10 left them after a search in PBEsol, and corrected for its size", "program": "VASP 6.6.1, with our DFT code for the band gap and the permittivities, and pydefect 0.10.1 for the correction", "known_error": "Twenty donors' levels were 0.13 eV from measured ones on average, but the eight deeper than 0.1 eV were 0.3 off and the worst 1.2."}, "notes": ["Charges from +1 to −1 were calculated, in a supercell of 48 atoms whose images lie 11.9 Å apart. There, at one mean-value k-point, away from Γ, VASP relaxed eleven defect structures with PBEsol, and then, with r²SCAN+rVV10, the best at each charge that the defect held. A relaxation stops, often at its first step in the second functional, once it is predicted to gain under 4 meV more in the first or 8 meV in the second, and that gain is counted. One that runs out of steps may have up to 50 meV left. The size correction (after Kumagai and Oba) uses a static permittivity of 8.0 to 8.1 by axis.", "This Sr has its usual valence at a charge of +1, so at −1 the last electrons may be trapped on the host's atoms beside it. Only the nearest neighbours are listed, so longer bonds may be left out.", "The remaining notes are on the crystal's structure and ground state.", "r²SCAN+rVV10 puts Cu's and Ag's filled d levels too high, so such a compound's gap is typically 0.6 to 1.1 eV too narrow, and can close.", "With spin–orbit coupling a gap in r²SCAN+rVV10 is usually too narrow, so it needn't be nearer the real one than the gap without."], "caution": "Some of these results are doubtful; see the notes after them.", "values": {"host_band_gap_eV": 2.68, "stable_charges": [1, -1], "transition_levels": [{"charges": "+1/-1", "above_valence_band_eV": 2.41, "below_conduction_band_eV": 0.27}]}, "structure": {"cell": {"a": 6.402, "c": 12.414}, "sites": [["Ag", "2a", 0, 0, 0], ["Mg", "4d", 0, 0.5, 0.25], ["Al", "2b", 0, 0, 0.5], ["Te", "8i", 0.2378, 0.2378, 0.3794]], "relaxed_in": "r²SCAN+rVV10", "starting_structure": "a calculated one from the Alexandria database"}, "ground_state": {"method": "r²SCAN+rVV10", "program": "our DFT code", "energy_above_hull_meV_per_atom": 6, "magnetic_order": "none"}, "notes_on_the_results": {"notes": ["VASP then ran HSE06 on four of the defect's structures and on the perfect cell, with the atoms held. Those are the states that were stable in r²SCAN or might become so, and the hybrid hasn't tested any other charge. The valence-band top is the perfect cell's highest level, moved by r²SCAN's step from its k-point to the true top, and the gap of 2.7 eV is HSE06's by our DFT code. These values leave out spin–orbit coupling, which narrows the ground state's gap by 0.19 eV.", "As the Fermi level rises through the gap, the defect's charge goes from +1 to −1. (+1/−1) lies 2.41 eV above the valence-band top and 0.27 eV below the conduction-band bottom. It takes more than one electron at once (negative U), and there the charge 0 lies 0.23 eV higher by a hydrogen-like estimate.", "Counting from the valence-band top, the study from r²SCAN+rVV10's energies, in the same gap, has (+1/−1) at 2.37 eV.", "At a charge of +1, it has 4 Te at 3.13 Å, where Ag had 4 Te at 2.81 Å. At a charge of −1, it has 4 Te at 3.13 to 3.17 Å and 1 Al at 3.19 Å, where Ag had 4 Te at 2.81 Å, and one Al atom has moved 1.7 Å towards the defect's site.", "HSE06 often makes so wide a gap too narrow, by a few tenths of an eV or, in the widest, by over 2 eV, so levels may lie further from one edge or both than is given, and one just inside the true gap may be missed."]}, "run_times": {"this_property": ["Our DFT code, r²SCAN single point, 2 runs (8 atoms): 10 s (36 k-points) and 26 s (147 k-points) on 4 vCPUs.", "Our DFT code, r²SCAN single point with band energies, 3 runs (8 atoms): from 5 s (75 k-points, bands at 4 k-points) to 17 s (36 k-points, bands at 39 k-points) on 4 vCPUs (Intel Xeon 6975P-C), summing to 30 s.", "Our DFT code, HSE06 single point with band energies (8 atoms, 75 k-points, bands at 3 k-points): 78 s on 16 vCPUs (AMD EPYC).", "Our DFT code, r²SCAN DFPT Γ-point phonons, permittivity and Born charges with their ground state (8 atoms, 75 k-points, 7×7×7 k-mesh for the density and further k-points of its own for the field's response): 43 s on 16 vCPUs (AMD EPYC).", "pydefect, finite-size charge corrections, 16 runs: 2 to 4 s each on 4 vCPUs, summing to 37 s.", "Its runs, timed or not, include those on the perfect crystal, and the semilocal search for the defect's structures."]}}